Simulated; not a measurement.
{"formula": "CsMnBr3", "space_group": "P6_3/mmc", "property": "relaxed structure and formation energy", "method": {"name": "r²SCAN+U+rVV10 (U = 1.7 eV on Mn)", "program": "dft", "known_error": "On oxides and halides with a U in our tests, it missed measured formation enthalpies by 0.03 eV per atom and volumes by 2% on average. Its competing phases and elements may have used any of our builds. Put on one zero, their energies agreed within 0.13 meV per atom in nine of ten, but about one magnetic run in fifty ended in another state."}, "notes": ["A learned potential took the relaxation's first steps, and DFT finished it. No distortion of lower symmetry was looked for, except any that an order of spins or orbitals brings, so the crystal may be unstable against one.", "The hull is built from a list of measured and predicted phases of these elements, in the same method. Most of those were relaxed by a learned potential and then loosely by DFT, which in a few left the potential's cell as it was.", "The energies of the metals with a U, and of O₂, F₂ and Cl₂, each have a shift that is fitted to measured formation enthalpies.", "The formation energy is relative to bcc Cs, Mn's fitted energy and solid Br₂.", "Its gap is called direct or indirect in the zone of the magnetic cell, which is twice as large as the crystal's primitive cell and folds its bands.", "In our tests on five chlorides and bromides, the gap in r²SCAN with a U was up to 1.5 eV too narrow.", "r²SCAN+U+rVV10 can choose the wrong magnetic order, or give one to a crystal that really has none."], "structure": {"cell": {"a": 7.565, "c": 6.441}, "sites": [["Cs", "2c", "1/3", "2/3", 0.25], ["Mn", "2a", 0, 0, 0], ["Br", "6h", 0.8359, 0.6718, 0.25]], "relaxed_in": "r²SCAN+U+rVV10 (U = 1.7 eV on Mn)", "before_relaxation": {"source": "a measured one from the Crystallography Open Database", "space_group": "P6_3/mmc", "cell": {"a": 7.618, "c": 6.519}, "sites": [["Cs", "2c", "1/3", "2/3", 0.25], ["Mn", "2a", 0, 0, 0], ["Br", "6h", 0.847, 0.694, 0.25]]}}, "values": {"formation_energy_eV_per_atom": -1.643, "energy_above_hull_meV_per_atom": 0, "band_gap_eV": 4.05, "gap_is_direct": true, "least_direct_gap_eV": 4.05, "density_g_per_cm3": 4.45, "volume_Å3_per_atom": 31.92, "magnetic_order": "antiferromagnetic", "kind_of_order_is_decided_in_this_method": true, "net_moment_μB_per_formula_unit": 0.0, "dimensions_of_bonding": 3, "is_polar": false, "nearest_neighbours_Å": {"Mn–Br": 2.69, "Cs–Br": 3.78}, "neighbours": {"Cs": "12 Br (6 at 3.78 and 6 at 3.91 Å) [CsBr₁₂ anticuboctahedron]", "Mn": "6 Br at 2.69 Å [MnBr₆ octahedron]", "Br": "2 Mn at 2.69 Å (74° apart) and 4 Cs (2 at 3.78 and 2 at 3.91 Å)"}, "shortest_distances_of_other_pairs_Å": {"Mn–Mn": 3.22}, "lowest_mixture_of_other_formulas": [{"formula": "Cs3Mn2Br7", "space_group": "I4/mmm", "share_of_atoms": 0.72, "formation_energy_eV_per_atom": -1.697, "structure_is_from": "Alexandria"}, {"formula": "CsMn4Br9", "space_group": "I4_1/a", "share_of_atoms": 0.28, "formation_energy_eV_per_atom": -1.388, "structure_is_by_analogy": true}], "energy_above_that_mixture_meV_per_atom": -32}, "measured": ["Measured at an unlisted temperature: a = 7.618 Å and c = 6.519 Å (Seifert and Dau, Zeitschrift für anorganische und allgemeine Chemie 391, 302, 1972; COD 1532232). The relaxed volume is 2.6% smaller. In the measured cell, the relaxed fractional coordinates put every atom within 0.15 Å of its measured place. One Mn atom's 6 nearest Br in the measured crystal lie at a mean of 2.59 Å, and in the relaxed one the same atoms lie at a mean of 2.69 Å. Either the calculation or the measurement may be at fault, since published coordinates are often much less sure than the cell.", "The measured magnetic order is antiferromagnetic, in a 120° triangular pattern, by neutron scattering, at low temperature (quoted by Collins and Petrenko, arXiv:cond-mat/9706153, 1997).", "The measured ordered moment of its Mn atoms is 3.3 μB, extrapolated to 0 K, by neutron scattering (quoted by Collins and Petrenko, arXiv:cond-mat/9706153, 1997).", "The measured Néel temperature is 8.32 K, by neutron scattering (quoted by Collins and Petrenko, arXiv:cond-mat/9706153, 1997).", "The measured direction of the moments is in the basal plane, at a low temperature, by neutron scattering (quoted by Collins and Petrenko, arXiv:cond-mat/9706153, 1997).", "A real order can be non-collinear, or repeat over a longer distance than any of the few arrangements that are calculated.", "An ordered moment that is measured by neutrons includes the orbital part, and in an antiferromagnet is lowered by zero-point fluctuations of the spins, while a calculated one is the spin within a sphere.", "Measured: density 4.34 g/cm³ (CsNiCl3 type, X-ray density).", "Measured: density 4.3 g/cm³ (CsNiCl3 type, 298 K, pycnometry).", "Measured: density 4.33 g/cm³ (CsNiCl3 type, X-ray density).", "Measured: volume 32.76 Å³/atom (diffraction)."], "notes_on_the_results": {"notes": ["Through its 6 Br, Mn shares faces with 2 Mn. That count leaves out Cs.", "Another structure of this formula, one built by analogy with a form of CsMnCl₃, in space group R-3m, lies 7 meV per atom above the crystal.", "The relaxed crystal is itself among the listed phases, one from the Materials Project, and the Materials Project or the COD lists a sample in its space group.", "Occupations of the d shells' natural orbitals, out of 1 for each spin, with U = 1.7 eV on Mn: Mn, majority 1.00 × 5 and minority 0.11 × 2, 0.03 × 3."]}, "run_times": {"relaxation_and_ground_state": ["r²SCAN+U+rVV10 single point, 6 runs (spin-polarised): from 6 s (10 atoms, 36 k-points) to 18 s (20 atoms, 18 k-points, light settings) on 4 vCPUs (AMD EPYC), summing to 68 s.", "r²SCAN+U+rVV10 single point, 4 runs (20 atoms, spin-polarised): from 9 s (32 k-points, light settings) to 14 s (64 k-points) on 16 vCPUs (AMD EPYC), summing to 43 s.", "r²SCAN+U+rVV10 relaxation, 2 runs (spin-polarised): 11 s (10 atoms, 36 k-points, 6 steps) and 24 s (20 atoms, 64 k-points, 5 steps) on 16 vCPUs (AMD EPYC).", "r²SCAN+U+rVV10 single point with band energies, 2 runs (20 atoms, 64 k-points, spin-polarised): 20 s (bands at 15 k-points) and 28 s (bands at 36 k-points) on 16 vCPUs (AMD EPYC).", "Together these used 38 vCPU-minutes."]}}